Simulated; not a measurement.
{"formula": "Ag4Br3Cl2", "space_group": "C2/c", "property": "band gap", "method": {"name": "HSE06, without phonons or spin–orbit coupling", "program": "dft", "known_error": "In our tests HSE06 closed several narrow gaps, of up to 0.3 eV, and an optical one of 0.75 eV. A zero can also be false where the real crystal has a lower symmetry."}, "notes": ["The calculation keeps the crystal's symmetry, so it could miss a gap that needs orbitals or charges to order, or atoms to pair."], "caution": "The crystal's structure or ground state is in some doubt; see the notes after the results.", "structure": {"cell": {"a": 17.644, "b": 6.825, "c": 7.291, "beta": 102.61}, "sites": [["Ag", "8f", 0.0547, 0.2469, 0.1104], ["Ag", "8f", 0.1686, 0.2471, 0.789], ["Br", "4e", 0, 0.9106, 0.25], ["Br", "8f", 0.1077, 0.4267, 0.4541], ["Cl", "8f", 0.194, 0.0681, 0.1146]], "relaxed_in": "r²SCAN+rVV10", "starting_structure": "a calculated one from the Alexandria database"}, "values": {"band_gap_eV": 0.0}, "ground_state": {"method": "r²SCAN+rVV10", "program": "dft", "energy_above_hull_meV_per_atom": 22, "band_gap_eV": 0.0, "magnetic_order": "none"}, "notes_on_the_results": {"notes": ["The remaining notes are on the crystal's structure and ground state.", "The crystal's relaxation moved far from the starting structure.", "By the formula's charges, there are holes on its Ag or its anions, which r²SCAN+rVV10 may spread too far. So the real crystal may have moments or a gap, as most other salts with such holes do in our calculations."]}, "run_times": {"this_property": ["HSE06 single point with band energies (18 atoms, 48 k-points, bands at 9 k-points): 41 s on 32 vCPUs (Intel Xeon).", "HSE06 single point (18 atoms, 48 k-points): 69 s on 32 vCPUs (Intel Xeon).", "Together these used 59 vCPU-minutes."]}}